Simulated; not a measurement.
{"formula": "GaAs", "crystal": "GaAs", "space_group": "F-43m", "property": "how much a point defect lowers the lattice thermal conductivity", "of": {"defect": "Rh on Ga's site", "site": "4a (0, 0, 0)", "charge": -1, "unpaired_electrons": 3, "guest's_distance_from_that_site_in_r²SCAN_Å": 0.01, "masses_amu": {"Rh": 102.9, "Ga": 69.7}, "1e20_per_cm3_as_percent_of_the_atoms": 0.23}, "series": ["Defects on Ga's site in GaAs, at a charge of −1, as scatterers of heat", "Rh on Ga's site in GaAs, at each charge, as a scatterer of heat", "Rh on Ga's site in different crystals, at a charge of −1, as a scatterer of heat"], "method": {"programs": "VASP 6.6.1 for the forces, phono3py 4.13 for three-phonon scattering and the Boltzmann equation, FourPhonon 1.3 for four-phonon scattering, and our own scripts for the sum over the three lowest branches, isotope scattering (by Tamura's formula), relaxations, force constants and T-matrix", "steps": ["The defect's spin and starting structure were taken from a separate search of ours in VASP, among several structures. By that search's energies in r²SCAN, set against HSE06's band edges, this is its stable charge for Fermi levels from 0.73 to 1.36 eV above the valence-band top, in a gap of 1.36 eV.", "It was relaxed in r²SCAN in supercells of 64 and 216 sites, and from r²SCAN's structure in HSE06 and in PBEsol in 64, each at that method's own lattice constants, in a uniform background charge, with its spin held. Since one k-point can distort a defect in the small supercell, r²SCAN relaxed it there with 4 symmetric ones, and the force that one alone then leaves was taken out of the other two methods' relaxations. Its distances and stretching constants are given for the large supercell in r²SCAN, and for the small one in the other two. ", "In each of those, force constants were calculated for the guest and its first neighbours, and for any far-moved or spin-bearing atoms and their neighbours, by moves of ±0.02 Å, with symmetry used for equivalent atoms. In r²SCAN's small supercell that was done for the nearest 17 atoms, out to about the second neighbours, and every method takes the outer ones' part from there. HSE06 and PBEsol take the change from the small supercell to the large one from r²SCAN. Further out, to about 11 Å, the change in the force constants comes from the defect's strain and the pure crystal's third-order constants.", "Each phonon's rate of scattering is the T-matrix's, which holds to all orders for one defect in an endless crystal (after Mingo and others, 2010). It's averaged over the defect's orientations, multiplied by the concentration, and added to the phonon's other rates. A rate that is given for a frequency is a weighted mean over the phonons within about 12% of it, each scaled to it as the fourth power (or within about 20% and as the square, for the pure crystal's). So near a sharp resonance it can be far from the rate at that very frequency. Mass and bonds interfere, so their separate parts don't add up to the whole. A resonance here is a frequency at which one scattering channel's phase shift rises through an odd multiple of π/2, where that channel scatters as strongly as it can. It may be sharp or very broad, and is counted only if the shift goes on by at least 0.1π before it falls back. The shifts are found with the crystal's spectrum smoothed over about 0.2% of its highest frequency, so a resonance that needs a sharper feature of that spectrum, such as a flat band's edge, isn't counted. In 200 tests on coarser grids of frequencies and wavevectors, 96% gave the same result within 3%. In the others the lowest resonance moved by up to 60%, or was found on only one grid.", "The pure crystal was relaxed in each method, at 0 K and with no thermal expansion. HSE06's was relaxed in r²SCAN with the hybrid's change in the forces and stress added, as found in a supercell of 64 atoms.", "Its harmonic force constants come from moving each atom by ±0.02 Å, in r²SCAN in a supercell of 216 atoms. HSE06's and PBEsol's are those, plus the method's own difference from r²SCAN in 64 atoms. Each supercell has one k-point, away from Γ, and a cutoff of 420 eV. The host's Ga has its d shell in the PAW core. The dipoles' long-range part has VASP's Born charges in PBEsol, and the electronic permittivity in r²SCAN from our DFT code. It's multiplied by 1.01 in HSE06 and 0.88 in PBEsol, as fitted to their distant force constants.", "Its third- and fourth-order constants were fitted to the forces in small, randomly shaken supercells, in r²SCAN and in PBEsol. HSE06 has no fit of its own. It takes r²SCAN's, with the third order multiplied by 1.03, the ratio of the two methods' cubic forces in one shaken supercell.", "The conductivity is the lattice's alone, with three-phonon, four-phonon and natural isotope scattering, and is a mean over directions unless one is named. Relaxation times were summed over a mesh of 29,791 wavevectors, except in the three lowest branches, which our own script summed over 6,000 distinct ones that crowd towards Γ. There the three- and four-phonon rates are interpolated, with the three-phonon ones near Γ calculated on meshes two and four times as fine. For longer waves than were calculated, both are taken to fall as the square of the frequency. What the full solution of the Boltzmann equation adds to the relaxation times' result was taken from a mesh of 9,261 wavevectors, and the tunnelling between branches was added."], "known_error": "This method missed our pass mark against measurements at 300 K. For 11 impurities that give few free carriers, r²SCAN's added thermal resistivity is typically off by a factor of 1.6, either way, where the mark was 1.5. The worst three are off by 2.5 to 3, and the conductivity itself typically by 22%. Of 21 pairs of their samples that differ clearly, 15 are in the right order. A twelfth impurity gave no result. It's much worse for dopants that give free carriers. For five in Si, 3C-SiC and GaN, the measured added resistivity is typically four times r²SCAN's, and can be far more, probably because the carriers' own scattering is left out. So these values aren't those of a crystal with that many free carriers. The change in the force constants is cut off beyond the nearest atoms, in every method alike. Against r²SCAN's own forces for a frozen sound wave, on ten dopants, that put the bonds' part of the scattering off by about 10% in the middle of the acoustic band, and by a typical factor of 1.5 (2.7 at worst) at the lowest frequencies tested, either way. Against published calculations of 12 defects, r²SCAN's added resistivity is within 40% for nine. For three shallow dopants it's about two to four times smaller than theirs, which we haven't explained."}, "results": {"r²SCAN": {"mean_conductivity_at_300_K_without_free_carriers_W_per_m_K": {"pure": 43.2, "1e17 per cm³": 43.1, "1e18 per cm³": 43.0, "1e19 per cm³": 41.9, "1e20 per cm³": 34.5, "1e21 per cm³": 19.4}, "defects_per_cm3_that_lower_it_by": {"a tenth": 3.9e+19, "half": 7.1e+20}, "with_1e20_defects_per_cm3": {"fall_at_300_K_percent": 20, "added_thermal_resistivity_at_300_K_m_K_per_kW": 5.8, "conductivity_at_300_K_with_part_of_the_scattering_W_per_m_K": {"the change of mass alone": 39.2, "the change of the bonds alone": 37.7}, "other_conductivities_W_per_m_K": {"at 200 K": {"pure": 70.5, "with_defects": 51.5}, "at 400 K": {"pure": 30.7, "with_defects": 25.9}, "at 600 K": {"pure": 19.0, "with_defects": 17.1}, "with boundaries that limit free paths to 20 nm, at 300 K": {"pure": 7.19, "with_defects": 6.3}, "with boundaries that limit free paths to 100 nm, at 300 K": {"pure": 16.6, "with_defects": 13.3}, "with boundaries that limit free paths to 1000 nm, at 300 K": {"pure": 31.2, "with_defects": 24.3}}, "below_which_half_of_the_heat_is_carried_by_relaxation_times_at_300_K": {"frequency_THz": {"pure": 1.8}, "free_path_nm": {"pure": 190}}, "mean_scattering_rates_of_phonons_at_300_K_per_ns": {"0.5 THz": {"by_the_defects": 0.01, "by_their_mass_alone": 0.0026, "by_their_bonds_alone": 0.0076, "in_the_pure_crystal": 2.2}, "1 THz": {"by_the_defects": 0.2, "by_their_mass_alone": 0.055, "by_their_bonds_alone": 0.14, "in_the_pure_crystal": 4.8}, "1.5 THz": {"by_the_defects": 1.6, "by_their_mass_alone": 0.54, "by_their_bonds_alone": 0.9, "in_the_pure_crystal": 9.0}, "2 THz": {"by_the_defects": 14, "by_their_mass_alone": 5.5, "by_their_bonds_alone": 5.8, "in_the_pure_crystal": 30}, "3 THz": {"by_the_defects": 33, "by_their_mass_alone": 5.9, "by_their_bonds_alone": 26, "in_the_pure_crystal": 49}, "4 THz": {"by_the_defects": 3.0, "by_their_mass_alone": 1.2, "by_their_bonds_alone": 1.1, "in_the_pure_crystal": 85}}}, "lowest_resonance": "none up to 4.7 THz, below which over 90% of the pure crystal's heat is carried", "the_guest's_neighbours": [{"to": "4 As", "distance_Å": 2.42, "stretching_constant_eV_per_Å2": 6.9}], "Ga's_neighbours_in_the_pure_crystal": [{"to": "4 As", "distance_Å": 2.46, "stretching_constant_eV_per_Å2": 5.9}], "principal_stiffnesses_against_moving_that_atom_alone_eV_per_Å2": {"Rh": [11.2, 11.2, 11.2], "Ga in the pure crystal": [9.6, 9.6, 9.6]}}, "HSE06": {"mean_conductivity_at_300_K_without_free_carriers_W_per_m_K": {"pure": 46.9, "1e17 per cm³": 46.9, "1e18 per cm³": 46.8, "1e19 per cm³": 45.4, "1e20 per cm³": 37.2, "1e21 per cm³": 20.9}, "defects_per_cm3_that_lower_it_by": {"a tenth": 3.7e+19, "half": 6.8e+20}, "with_1e20_defects_per_cm3": {"fall_at_300_K_percent": 21, "added_thermal_resistivity_at_300_K_m_K_per_kW": 5.5, "conductivity_at_300_K_with_part_of_the_scattering_W_per_m_K": {"the change of mass alone": 42.4, "the change of the bonds alone": 41.1}, "other_conductivities_W_per_m_K": {"at 200 K": {"pure": 76.5, "with_defects": 55.3}, "at 400 K": {"pure": 33.4, "with_defects": 28.0}, "at 600 K": {"pure": 20.8, "with_defects": 18.5}, "with boundaries that limit free paths to 20 nm, at 300 K": {"pure": 7.42, "with_defects": 6.47}, "with boundaries that limit free paths to 100 nm, at 300 K": {"pure": 17.3, "with_defects": 13.8}, "with boundaries that limit free paths to 1000 nm, at 300 K": {"pure": 33.3, "with_defects": 25.7}}, "below_which_half_of_the_heat_is_carried_by_relaxation_times_at_300_K": {"frequency_THz": {"pure": 1.8}, "free_path_nm": {"pure": 220}}, "mean_scattering_rates_of_phonons_at_300_K_per_ns": {"0.5 THz": {"by_the_defects": 0.01, "by_their_mass_alone": 0.0024, "by_their_bonds_alone": 0.0076, "in_the_pure_crystal": 1.9}, "1 THz": {"by_the_defects": 0.19, "by_their_mass_alone": 0.051, "by_their_bonds_alone": 0.13, "in_the_pure_crystal": 4.4}, "1.5 THz": {"by_the_defects": 1.5, "by_their_mass_alone": 0.48, "by_their_bonds_alone": 0.83, "in_the_pure_crystal": 7.9}, "2 THz": {"by_the_defects": 17, "by_their_mass_alone": 5.0, "by_their_bonds_alone": 5.7, "in_the_pure_crystal": 27}, "3 THz": {"by_the_defects": 29, "by_their_mass_alone": 6.1, "by_their_bonds_alone": 21, "in_the_pure_crystal": 50}, "4 THz": {"by_the_defects": 2.2, "by_their_mass_alone": 1.1, "by_their_bonds_alone": 0.66, "in_the_pure_crystal": 70}}}, "lowest_resonance": "none up to 4.8 THz, below which over 90% of the pure crystal's heat is carried", "the_guest's_neighbours": [{"to": "4 As", "distance_Å": 2.43, "stretching_constant_eV_per_Å2": 6.9}], "Ga's_neighbours_in_the_pure_crystal": [{"to": "4 As", "distance_Å": 2.45, "stretching_constant_eV_per_Å2": 6.1}], "principal_stiffnesses_against_moving_that_atom_alone_eV_per_Å2": {"Rh": [11.1, 11.3, 11.3], "Ga in the pure crystal": [10.0, 10.0, 10.0]}}, "PBEsol": {"mean_conductivity_at_300_K_without_free_carriers_W_per_m_K": {"pure": 36.9, "1e17 per cm³": 36.9, "1e18 per cm³": 36.8, "1e19 per cm³": 35.9, "1e20 per cm³": 30.0, "1e21 per cm³": 17.3}, "defects_per_cm3_that_lower_it_by": {"a tenth": 4.3e+19, "half": 8e+20}, "with_1e20_defects_per_cm3": {"fall_at_300_K_percent": 19, "added_thermal_resistivity_at_300_K_m_K_per_kW": 6.2, "conductivity_at_300_K_with_part_of_the_scattering_W_per_m_K": {"the change of mass alone": 33.8, "the change of the bonds alone": 32.2}, "other_conductivities_W_per_m_K": {"at 200 K": {"pure": 61.0, "with_defects": 45.3}, "at 400 K": {"pure": 26.2, "with_defects": 22.4}, "at 600 K": {"pure": 16.1, "with_defects": 14.6}, "with boundaries that limit free paths to 20 nm, at 300 K": {"pure": 6.14, "with_defects": 5.44}, "with boundaries that limit free paths to 100 nm, at 300 K": {"pure": 13.6, "with_defects": 11.2}, "with boundaries that limit free paths to 1000 nm, at 300 K": {"pure": 25.8, "with_defects": 20.5}}, "below_which_half_of_the_heat_is_carried_by_relaxation_times_at_300_K": {"frequency_THz": {"pure": 1.6}, "free_path_nm": {"pure": 250}}, "mean_scattering_rates_of_phonons_at_300_K_per_ns": {"0.5 THz": {"by_the_defects": 0.016, "by_their_mass_alone": 0.0032, "by_their_bonds_alone": 0.013, "in_the_pure_crystal": 1.9}, "1 THz": {"by_the_defects": 0.34, "by_their_mass_alone": 0.074, "by_their_bonds_alone": 0.25, "in_the_pure_crystal": 5.0}, "1.5 THz": {"by_the_defects": 3.1, "by_their_mass_alone": 0.98, "by_their_bonds_alone": 2.2, "in_the_pure_crystal": 11}, "2 THz": {"by_the_defects": 24, "by_their_mass_alone": 7.7, "by_their_bonds_alone": 13, "in_the_pure_crystal": 44}, "3 THz": {"by_the_defects": 44, "by_their_mass_alone": 5.7, "by_their_bonds_alone": 41, "in_the_pure_crystal": 70}, "4 THz": {"by_the_defects": 5.4, "by_their_mass_alone": 1.5, "by_their_bonds_alone": 2.7, "in_the_pure_crystal": 130}}}, "lowest_resonance": "none up to 4.3 THz, below which over 90% of the pure crystal's heat is carried", "the_guest's_neighbours": [{"to": "4 As", "distance_Å": 2.39, "stretching_constant_eV_per_Å2": 7.6}], "Ga's_neighbours_in_the_pure_crystal": [{"to": "4 As", "distance_Å": 2.46, "stretching_constant_eV_per_Å2": 5.9}], "principal_stiffnesses_against_moving_that_atom_alone_eV_per_Å2": {"Rh": [12.1, 12.1, 12.2], "Ga in the pure crystal": [9.3, 9.3, 9.3]}}}, "agreement": "At 300 K, 1e20 of these defects per cm³ lower the mean conductivity by 20% in r²SCAN, 21% in HSE06 and 19% in PBEsol. So the methods agree closely on the added resistivity, whose largest value is 1.12 times the smallest. Beside that of the Ga that it replaces, the guest's mean stiffness is 16% higher in r²SCAN, 12% higher in HSE06 and 30% higher in PBEsol. In r²SCAN and HSE06 the changes of mass and of the bonds scatter about equally; in PBEsol the change of the bonds alone scatters more than that of mass. None of them has a resonance in the range that was searched.", "structure": {"host": {"cell_in_Å": {"r²SCAN": {"a": 5.672}, "HSE06": {"a": 5.667}, "PBEsol": {"a": 5.683}}, "sites_in_r²SCAN": [["Ga", "4a", 0.0, 0.0, 0.0], ["As", "4c", 0.25, 0.25, 0.25]], "starting_structure": "a measured one from the Crystallography Open Database"}, "the_guest's_place_in_r²SCAN_as_fractions_of_the_cell": [0.001, 0.001, 0.999], "nearby_atoms_in_r²SCAN_in_Å_from_the_guest_with_x_along_a_and_y_in_the_plane_of_a_and_b": [["Rh", 0.0, 0.0, 0.0], ["As", 1.39, 1.39, 1.41], ["As", -1.39, -1.39, 1.39], ["As", -1.41, 1.39, -1.39], ["As", 1.39, -1.41, -1.39], ["Ga", 2.82, 2.82, 0.03], ["Ga", -0.03, 2.82, -2.82], ["Ga", 2.82, -0.03, -2.82], ["Ga", -2.82, -2.82, 0.03], ["Ga", -2.83, 0.02, -2.82], ["Ga", 2.82, 0.02, 2.83], ["Ga", -0.03, -2.82, 2.82], ["Ga", 2.82, -2.83, -0.02], ["Ga", 0.02, -2.83, -2.82], ["Ga", -2.83, 2.82, -0.02], ["Ga", -2.82, -0.03, 2.82], ["Ga", 0.02, 2.82, 2.83]]}, "notes": {"on all the methods": ["These values are for this defect alone, spread at random, with no clusters or precipitates. The higher concentrations may be far more than the crystal can dissolve.", "A charged defect comes with free carriers or with other defects that balance its charge, and their own scattering is left out, as is any heat that carriers conduct. For a shallow dopant, the free carriers can scatter more than the dopant does.", "The charge's pull on the ions is included only within the supercell. In 16 tests in r²SCAN, carrying it on to 11 Å by Coulomb's law typically raised the added resistivity by about 10% (from −4 to +21%), so it's probably a little low here, unless other charges screen that pull. The rates at the lowest frequencies typically rose by half, and at most nearly threefold, while some others fell. In 56 more tests it moved the lowest resonance by over 10% in about a tenth, and at most by a factor of two.", "Scattering by the defect's spin, or by its hopping between equivalent distortions, is left out.", "In r²SCAN the defect has less symmetry in the small supercell than in the large one. So where HSE06 and PBEsol split neighbours or stiffnesses that are alike in r²SCAN, that's probably their small supercell's doing.", "Spin–orbit coupling is left out.", "In r²SCAN, the added resistivity at 1e20 per cm³ changes by 0.88% without the finest mesh of wavevectors, by relaxation times, and by 1.6% if the second neighbours' own force constants come from the strain alone.", "The pure crystal's own force constants and scattering rates were calculated once beforehand, in 113 core-hours, which the runs below leave out.", "VASP prints its BRMIX warning once in a charged cell's first, rough run, since that starts from neutral atoms' density. That one is harmless."]}, "run_times": ["r²SCAN relaxation in VASP, 2 runs (64 to 216 atoms): 693 to 1,300 s each on 32 vCPUs (AMD EPYC, Intel Xeon).", "r²SCAN relaxation in VASP (64 atoms): 129 s on 16 vCPUs (Intel Xeon).", "r²SCAN force constants in VASP, 2 runs (64 atoms): 570 to 1,587 s each on 16 vCPUs (AMD EPYC, Intel Xeon).", "the change in the force constants, and the supercell's stability, 8 runs: 1 to 2 s each on 4 vCPUs (AMD EPYC, Intel Xeon).", "r²SCAN force constants in VASP, 2 runs (216 atoms): 1,970 to 4,288 s each on 32 vCPUs (AMD EPYC, Intel Xeon).", "the change in the force constants, matched between the supercells, 3 runs: 2 s each on 4 vCPUs (Intel Xeon).", "the T-matrix, and the Boltzmann equation in phono3py, 3 runs: 356 to 458 s each on 16 vCPUs (AMD EPYC, Intel Xeon).", "the scattering's phase shifts, for any resonances, 3 runs: 97 to 117 s each on 16 vCPUs (AMD EPYC, Intel Xeon).", "HSE06 relaxation in VASP (64 atoms): 875 s on 16 vCPUs (AMD EPYC).", "HSE06 single point, with the orbitals' phases, in VASP (64 atoms): 438 s on 16 vCPUs (AMD EPYC).", "HSE06 force constants in VASP, 3 runs (64 atoms): 1,216 to 1,824 s each on 16 vCPUs (AMD EPYC, Intel Xeon).", "PBEsol relaxation in VASP (64 atoms): 127 s on 16 vCPUs (Intel Xeon).", "PBEsol force constants in VASP (64 atoms): 725 s on 16 vCPUs (AMD EPYC)."]}